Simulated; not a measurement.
{"step": "CH2CC* → CHCC* + H*", "face": "CoSi₂(111)", "about": "Part of a network of reactions for the thermal atomic layer deposition of CoSi2 on itself. The slab was cut from the crystal at rev-vdW-DF2's lattice (a = 5.349 Å), and is 10.7 Å thick, with its lowest 50% of atoms held and Si outermost. In rev-vdW-DF2 it had the lowest surface energy of 18 endings of 9 low-index faces that aren't polar, each in its smallest cell, at chemical potentials midway between those of the film's equilibria with its two neighbouring solids. In rev-vdW-DF2's tests of this slab with Cl, CO and an adatom, a finer k-mesh than the energies' moved an energy of adsorption by up to 0.02 eV (1.6%), a wider cell (where the site was the same) by 0.01 eV (1.2%), and more held layers by 0.09 eV (7.5%), where the percentages are of those energies' mean size.", "method": "Plane-wave PAW DFT in our DFT code. rev-vdW-DF2 made the structures and vibrations, from starts that learned potentials proposed, and r²SCAN+rVV10, optB88-vdW and RPBE are single points on those structures. optB88-vdW is close kin to rev-vdW-DF2, so their agreement shows little, and RPBE has no dispersion, so it binds large fragments too weakly. A star marks what is adsorbed. Each fragment is alone in its cell on a clean face, where a film that grows is crowded and rough. Energies are electronic, with no zero-point energy unless they say so. The slab is Co36Si72, with its lowest 54 atoms held, in a cell of 1.12 nm² by 27.5 Å, with a dipole correction. Its k-mesh is 2×2 shifted for structures and 3×3 shifted for energies, which are extrapolated from a Gaussian smearing of 0.2 eV. Each energy had a search for lower electronic states. rev-vdW-DF2's also tested for a magnet, and the other methods have spin only where it found one. Wavenumbers are with the slab held still, so by the reduced mass the stretch of a bond to one of its atoms is too low, by up to about half where that atom is much the lighter. Reactants and products are each at their lowest found, and apart, from runs that aren't among those timed here. Atoms count as bonded within 1.22 times the sum of their covalent radii plus 0.1 Å, and hollows of different stacking aren't told apart.", "search": "The learned potential PET-MAD began 18 scans and 40 guesses with the bonds half made, and refined the lowest, which it also tried at 24 other places. Another learned potential climbed from 32 copies of the lowest tops. DFT tried 4 of the lowest paths, and a lower one may exist. Moves between sites and conformers are taken to be faster than the step. One calculator jumped between all these structures, which is the likely cause of any warning on its trajectory's energy.", "known_errors": ["Against 15 barriers of small molecules on Ru, Rh, Ir and NiAl, derived from measurements (three are those of functionals that match molecular beams, one of them RPBE), the mean absolute error was 0.41 eV (46% of the mean size) in rev-vdW-DF2, 0.50 (55%) in r²SCAN+rVV10, 0.35 (39%) in optB88-vdW and 0.16 (18%) in RPBE. On average rev-vdW-DF2 put the 7 from the gas 0.56 eV (77%) too low, the 5 splittings on the surface 0.29 eV (31%) too low and the 3 recombinations 0.28 eV (22%) too high. In rev-vdW-DF2, 29 differences between them of over 0.2 eV (0.87 on average) were 58% off, and 86% had the right sign. So rev-vdW-DF2 missed our pass mark (0.2 eV and 25%, with differences under 50% off and 85% right in sign). RPBE met it. Trends between faces are barely tested. No measured case had a halogen, a precursor or a large ligand, or was on Mo or a silicide.", "A random 162 steps were searched again on PET-MAD alone, about three times as hard and from another seed. In rev-vdW-DF2 its top was over 0.1 eV lower (about 14% of a typical barrier) in 24, and that much higher in 11. Only 10 of the lower ones were converged saddles that lead to the products, and those were at most 0.5 eV lower.", "As a test of the program alone, VASP made r²SCAN+rVV10 single points on the same structures for 1099 steps of smaller fragments without spin. Its barriers differed from our DFT code's by a mean 0.004 eV (0.6% of their mean size), and by at most 0.03."], "outcome": "The top is a saddle that was converged on DFT's forces, with a negative curvature along its mode. DFT relaxations from its two sides gave the structures before and after it. Those could stop at 0.05 eV/Å, so either may be a shelf and no true minimum.", "top_above_the_reactants_eV": {"rev-vdW-DF2": 1.08, "r²SCAN+rVV10": 1.09, "optB88-vdW": 1.16, "RPBE": 1.19, "range": "0.11 eV, 10% of their mean size (0.08 eV without RPBE)"}, "reaction_energy_eV": {"rev-vdW-DF2": 0.26, "r²SCAN+rVV10": 0.25, "optB88-vdW": 0.42, "RPBE": 0.43, "range": "0.18 eV, 53% of their mean size (0.17 eV without RPBE)", "signs": "agree"}, "rates": {"about": "By transition-state theory, at kT/h over the highest in free energy of the top and the two sides, with no tunnelling, diffusion or count of equivalent paths. Where two fragments meet, a constant is per site, and is to be multiplied by both coverages. The adsorbate's atoms vibrate harmonically on a rigid slab, with imaginary modes and those under 50 cm⁻¹ raised to that, which understates the entropy of what is loosely bound.", "°C": [200, 300, 400], "forward": {"rev-vdW-DF2_zero_point_change_to_the_top_eV": -0.17, "rev-vdW-DF2_prefactor_over_the_top_at_300_°C_per_s": "5.8e+12", "log10_rate_constant_per_s": {"rev-vdW-DF2": [2.9, 4.7, 6.0], "r²SCAN+rVV10": [2.9, 4.7, 5.9], "optB88-vdW": [2.1, 4.1, 5.4], "RPBE": [1.8, 3.8, 5.2], "range": [1.1, 0.9, 0.8], "range_without_RPBE": [0.8, 0.6, 0.6]}}, "backward": {"rev-vdW-DF2_zero_point_change_to_the_top_eV": -0.05, "rev-vdW-DF2_prefactor_over_the_top_at_300_°C_per_s": "3.6e+13", "log10_rate_constant_per_s": {"rev-vdW-DF2": [5.3, 6.8, 7.9], "r²SCAN+rVV10": [5.0, 6.6, 7.7], "optB88-vdW": [6.1, 7.5, 8.5], "RPBE": [5.9, 7.4, 8.4], "range": [1.1, 0.9, 0.8], "range_without_RPBE": [1.1, 0.9, 0.8]}}}, "in_rev-vdW-DF2": {"apart": {"CH2CC*": "C to 1 Co and 1 Si (×2); C to 1 Si", "CHCC*": "C to 2 Co and 2 Si; C to 1 Co and 1 Si (×2)", "H*": "H to 1 Co and 1 Si"}, "along_the_path": {"before": {"eV_against_the_top_on_the_structures_mesh": -1.1, "parting_C3–H4_Å": 1.1, "bonded": "C to 1 Co and 1 Si (×2); C to 1 Si"}, "top": {"eV_against_the_top_on_the_structures_mesh": 0.0, "parting_C3–H4_Å": 1.63, "bonded": "C to 1 Co and 1 Si (×2); C to 1 Si; H to 1 Co"}, "after": {"eV_against_the_top_on_the_structures_mesh": -0.35, "parting_C3–H4_Å": 3.02, "bonded": "C to 1 Co and 1 Si; C to 1 Si (×2); H to 1 Co and 1 Si"}}, "at_the_top": {"bonds_to_the_slab_Å": {"C1–Si(s)": [1.82], "C1–Co(s)": [2.08], "C2–Si(s)": [2.37], "C3–Si(s)": [1.9], "C3–Co(s)": [2.29], "H4–Co(s)": [1.6]}, "own_bonds_Å": {"C1–C2": 1.28, "C2–C3": 1.39, "C3–H5": 1.09}, "bader_charge_e": -1.67, "bader_charges_e": {"C1": -0.76, "C2": -0.25, "C3": -0.63, "H4": -0.12, "H5": 0.1}, "work_function_eV": {"clean": 5.15, "with_it": 4.85}, "d_band_centre_of_the_bonded_atoms_when_clean_eV": -1.26, "largest_move_of_a_slab_atom_Å": 0.26, "wavenumbers_cm-1": "850i 170 250 282 335 449 465 563 597 820 1055 1117 1523 1783 3093", "structure_Å": "C1 0.00 0.00 1.19; C2 0.98 -0.65 1.68; C3 2.16 -1.36 1.49; H4 3.26 -0.25 1.03; H5 2.71 -1.88 2.28; Co(s) -0.43 -0.96 -0.60; Si(s) -0.48 1.37 0.08; Si(s) 1.45 -2.19 -0.06; Co(s) 3.32 -0.90 -0.43"}}, "run_times": ["a search for a fragment's poses with the learned potential PET-MAD (113 atoms): 823 s on 16 vCPUs (AMD EPYC).", "a search for a step's saddles with the learned potential PET-MAD (113 atoms): 1,149 s on 16 vCPUs (AMD EPYC).", "rev-vdW-DF2 search for a saddle and its ends in our DFT code, with the learned potential PET-MAD choosing the steps, 2 runs (113 atoms): 900 to 1,287 s each on 16 vCPUs (AMD EPYC).", "rev-vdW-DF2 relaxation of a slab in our DFT code (108 atoms): 32 s on 16 vCPUs (AMD EPYC).", "rev-vdW-DF2 single point on a slab in our DFT code, with a search for lower electronic states, 3 runs (108 to 113 atoms): 19 to 363 s each on 16 vCPUs (AMD EPYC).", "r²SCAN+rVV10 single point on a slab in our DFT code, with a search for lower electronic states, 2 runs (108 to 113 atoms): 115 to 239 s each on 16 vCPUs (AMD EPYC).", "optB88-vdW single point on a slab in our DFT code, with a search for lower electronic states, 2 runs (108 to 113 atoms): 45 to 75 s each on 16 vCPUs (AMD EPYC).", "RPBE single point on a slab in our DFT code, with a search for lower electronic states, 2 runs (108 to 113 atoms): 34 to 75 s each on 16 vCPUs (AMD EPYC).", "searches for saddles and their ends with a learned potential, and not DFT (113 atoms): 17 s on one shared H100.", "rev-vdW-DF2 force constants of an adsorbate by finite differences in our DFT code (113 atoms): 637 s on 16 vCPUs (AMD EPYC)."]}